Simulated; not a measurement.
{"formula": "La2Ge2Si", "space_group": "C2/m", "property": "band gap", "method": {"name": "HSE06, without phonons or spin–orbit coupling", "program": "dft", "known_error": "In our tests HSE06 closed several narrow gaps, of up to 0.3 eV, and an optical one of 0.75 eV. A zero can also be false where the real crystal has a lower symmetry."}, "values": {"band_gap_eV": 0.0}, "structure": {"cell": {"a": 11.35, "b": 4.325, "c": 10.781, "beta": 110.82}, "sites": [["La", "4i", 0.0889, 0, 0.4016], ["La", "4i", 0.3005, 0, 0.8609], ["Ge", "4i", 0.0511, 0, 0.9147], ["Ge", "4i", 0.3456, 0, 0.3596], ["Si", "4i", 0.4452, 0, 0.1959]], "relaxed_in": "r²SCAN", "starting_structure": "a calculated one from the Alexandria database"}, "ground_state": {"method": "r²SCAN", "program": "dft", "energy_above_hull_meV_per_atom": 38, "band_gap_eV": 0.0, "magnetic_order": "none"}, "run_times": {"this_property": ["HSE06 single point with band energies (10 atoms, 100 k-points, bands at 8 k-points): 37 s on 16 vCPUs (AMD EPYC)."]}}